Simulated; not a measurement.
{"property": "core-level binding energies and their shifts (XPS)", "surface": "hydroxylated wurtzite ZnO(0001), with 5.6 bridging OH per nm²", "species": "What this step leaves on the surface.", "step": "First ligand exchange, on hydroxylated wurtzite ZnO(0001), with 5.6 bridging OH per nm²: SnBr₄ binds at O–H and loses Br as HBr", "equation": "O–H* + SnBr₄ → O–SnBr₃* + HBr", "notation": "A star marks what is bound to the surface.", "molecules": ["SnBr₄, tin tetrabromide", "HBr, hydrogen bromide"], "structure_from": "r²SCAN+rVV10 in our DFT code relaxed it, after a search with a learned potential. Nothing here shows that the step occurs, and the product may have lower forms.", "series": ["Core levels after a step on several surfaces: SnBr₄ binds at X–H and loses Br as HBr, changing the surface", "Core levels after a step on hydroxylated wurtzite ZnO(0001), with 5.6 bridging OH per nm²: SnL₄ binds at O–H and loses L as HL, changing the ligand L"], "slab": "The slab was cut from the bulk crystal, with 4 bilayers, of which the lowest 2 are held. It has one OH for every two top Zn, at places that were sought with the learned potential PET-MAD and ranked in r²SCAN+rVV10. Its back has H on half of the O, which fills its bands. Here its cell has 54 O, 48 Zn, 11 H, Sn and 3 Br in all, on 1.08 nm², which makes 0.92 of the added species per nm². The slab is undoped, so the field of the crystal's spontaneous polarisation isn't screened by carriers.", "definition": "A binding energy is the energy that takes one electron out of that atom's core shell, with the other electrons relaxed and the nuclei held, as in the main line of an X-ray photoelectron spectrum (XPS). It counts from the clean face's vacuum level, with the substrate's own lines held where they are on the clean face, as spectra are aligned in practice. A measured spectrum counts from the sample's Fermi level, and so lies several eV lower, so it's the distances between the lines here, the substrate's included, that compare with one. A shift is this line less the other, so that a positive one is a higher binding energy. Its initial-state part is the change in the depth of the shell's Kohn–Sham level without a hole, and its final-state part is the rest, which is negative where the hole is better screened. Satellites, multiplets and vibrations are left out.", "method": "Plane-wave PAW DFT in VASP 6.6.1, in r²SCAN, HSE06 and PBEsol, all on that one structure, with a cutoff of 450 eV, real-space projectors, Gaussian smearing of 0.05 eV, the Γ point, and the Coulomb kernel cut off across the vacuum. The PAW files are O, Zn, H, Sn_d and Br_GW. Each energy is the difference of two self-consistent total energies, with and without the hole (ΔSCF). The hole is spherical and has no spin, and the rest of the core is frozen. The runs have no spin. The electron leaves the slab. Our own classical correction turns the thin slab, with a hole in every cell, into a thick solid with one hole. It treats the hole as a charge in a layered dielectric (after Komsa and Pasquarello, Phys. Rev. Lett. 110, 095505, 2013), whose permittivity is the slab's own answer to a field in r²SCAN. With a hole the bands' fillings are held, with few or no empty bands, so VASP's warnings of too few bands and of their order are expected. The energy is minimised until a step gains under 3 meV, or for at most 16 steps (twice, if those still gain over 30), in PBEsol from the ground state's orbitals, and then in each other functional from the last one's. That aims at the state which grows out of the ground state, though where the hole pulls an empty level down, electrons can drift into it. Charges are Bader's, from critic2, and count the hole's own. They're only a rough guide to a shift, since a hole makes its atom's basin swell, and the border between two atoms of one element moves easily. So a species' gain of Bader electrons overstates what the hole draws from the slab, most of all where its atom is bonded to the surface. A bond here is a distance within about 0.4 Å of the sum of two covalent radii.", "scale": "The calculation gives only differences, so each functional is made to match one measured line of each element, which no shift depends on: Sn 3d5/2 at 484.9 eV from the Fermi level in white tin (as given by the X-Ray Data Booklet), with HSE06 made to match r²SCAN on SnMe4 gas instead; Br 3d5/2 at 77.36 eV in HBr gas (as given by Beach, 1985); O 1s at 539.9 eV in H2O gas (as given by Ozaki et al., 2016); Zn 2p3/2 at 1021.8 eV from the Fermi level in zinc (as given by the X-Ray Data Booklet), with HSE06 made to match r²SCAN on ZnMe2 gas instead. ", "known_errors": "Our lab check was on OH, water and small molecules on oxides, half of them on TiO₂. r²SCAN missed 14 measured shifts between two lines of one element in one sample by 0.30 eV on average, or 11% of their mean size (HSE06 by 0.31 eV and PBEsol by 0.29 eV), and by 1.1 at most, and had the right sign in 14 of the 14 of 0.2 eV or more. It missed 4 distances between lines of unlike elements by 0.34 eV on average, or 0.16% (HSE06 by 0.26 eV and PBEsol by 0.53 eV), and by 0.5 at most. That met our own marks. It had no case like this one, with such a species on this sort of substrate, so these values' errors may be larger. The scale of Sn and Zn is set in a metallic crystal, and carries over to other materials less well. On such scales r²SCAN's binding energies of gases were off from measurements by -0.1 to +0.1 eV for Sn, -1.2 to -0.3 eV for Ti, -1.1 to -0.3 eV for Cr, +0.3 to +0.4 eV for Fe and +0.2 to +0.9 eV for Co (at most 0.3%), and no other element was tested. A distance between such a line and another element's has that error too, and shifts between like compounds should be surer. On the molecules by which we chose the PAW files, r²SCAN's shifts differed on average from those of all-electron PySCF, whose whole core relaxes, by 0.03 eV for Sn (1%; 5 molecules; 0.17 eV in the final-state part alone), 0.08 eV for Br (3%; 4 molecules; 0.01 eV in the final-state part alone), 0.03 eV for O (2%; 8 molecules; 0.05 eV in the final-state part alone) and 0.14 eV for Zn (6%; 3 molecules; 0.29 eV in the final-state part alone). In tests on a few insulators and semiconductors, a line moved by 0.03 eV on average and 0.16 at most with the holes twice as far apart, at the same coverage (21 holes, in PBEsol); by 0.03 eV on average and 0.10 at most with a thicker slab (9 holes, in PBEsol); by 0.01 eV on average and 0.08 at most with a finer k-mesh (15 holes, in PBEsol); by 0.03 eV on average and 0.13 at most with a cutoff of 600 eV and exact projectors (9 holes, in r²SCAN). Between our thin slabs of one compound, the distance of the substrate's own lines from each other varies by up to about 0.4 eV (0.7 in SrTiO₃). No shift of a surface species from a free molecule was checked against measurements, and such a one also has the error of the face's vacuum level. The lines are for this coverage, and include the field of the species in the other cells. In three PBEsol tests outside metals, a quarter of the coverage moved a line by 0.14 to 0.37 eV, or 14 to 27% of the species' change to the vacuum level. A line also depends on its structure: bonds 0.02 Å shorter moved one molecule's Hf 4f by 0.22 eV.", "not_calculated": "The lines of 1 further sort of atom in or beside the species.", "substrate": {"about": "Its own lines are of a hole on one atom near the clean slab's middle, which is only 5 Å under its outermost atoms, moved by their initial-state shifts to the mean of that element's atoms there.", "doubt": "This polar slab has a field of its own, which tilted the inner levels by about 0.14 eV a bilayer in a PBEsol test of one ending. That lowers the top's lines against the substrate's own by roughly 0.2 eV, which isn't taken out, and can be most of a shift.", "binding_energy_eV": {"Zn 2p3/2": {"r²SCAN": 1024.07, "HSE06": 1024.06, "PBEsol": 1024.09}, "O 1s": {"r²SCAN": 533.28, "HSE06": 533.11, "PBEsol": 533.52}}, "standard_deviation_of_those_atoms'_levels_in_r²SCAN_eV": {"Zn": 0.13, "O": 0.07}, "electronic_permittivity_in_the_slab's_middle_in_r²SCAN": 4.6, "change_of_the_vacuum_level_from_the_clean_face's_in_r²SCAN_eV": 1.87}, "lines": [{"line": "Sn 3d5/2", "atom": "Sn1", "which_is": "Sn in Br3Sn, bonded to 3 Br, and to 2 O of the surface", "atoms_like_it_with_itself": 1, "bond_lengths_ang": {"Br": [2.46, 2.78, 2.8], "surface O": [1.9, 2.0]}, "height_over_the_clean_face's_outermost_heavy_atom_ang": 1.5, "doubt": "Its energy was slow to settle, probably as electrons drifted into a level that the hole pulls down. So every functional's value may include some or all of that transfer, and a measured line may be split, or lie higher. ", "binding_energy_eV": {"r²SCAN": 490.22, "HSE06": 490.39, "PBEsol": 489.98}, "shifts": [{"from": "free SnBr4's Sn bonded to 4 Br", "eV": {"r²SCAN": -4.31, "HSE06": -4.19, "PBEsol": -4.27}, "initial-state_part_in_r²SCAN_eV": -3.13, "final-state_part_in_r²SCAN_eV": -1.18}], "in_r²SCAN": {"bader_charge_without_and_with_the_hole_e": [2.05, 2.17], "species'_gain_of_bader_electrons_with_the_hole": 0.42, "correction_for_the_hole's_images_already_included_eV": 3.25}}, {"line": "Br 3d5/2", "atom": "Br2", "which_is": "Br in Br3Sn, bonded to Sn, and to Zn of the surface", "atoms_like_it_with_itself": 2, "bond_lengths_ang": {"Sn": [2.8], "surface Zn": [2.64]}, "height_over_the_clean_face's_outermost_heavy_atom_ang": 1.3, "binding_energy_eV": {"r²SCAN": 72.16, "HSE06": 72.16, "PBEsol": 72.18}, "shifts": [{"from": "free SnBr4's Br bonded to Sn", "eV": {"r²SCAN": -4.08, "HSE06": -4.09, "PBEsol": -4.05}, "initial-state_part_in_r²SCAN_eV": -2.76, "final-state_part_in_r²SCAN_eV": -1.32}], "in_r²SCAN": {"bader_charge_without_and_with_the_hole_e": [-0.6, 0.05], "species'_gain_of_bader_electrons_with_the_hole": 0.26, "range_of_the_like_atoms'_initial-state_shifts_from_this_one_eV": [0.0, 0.17], "correction_for_the_hole's_images_already_included_eV": 3.24}}, {"line": "Br 3d5/2", "atom": "Br3", "which_is": "Br in Br3Sn, bonded to Sn", "atoms_like_it_with_itself": 1, "bond_lengths_ang": {"Sn": [2.46]}, "height_over_the_clean_face's_outermost_heavy_atom_ang": 3.9, "doubt": "Its energy was slow to settle, probably as electrons drifted into a level that the hole pulls down. So every functional's value may include some or all of that transfer, and a measured line may be split, or lie higher. ", "binding_energy_eV": {"r²SCAN": 72.74, "HSE06": 72.87, "PBEsol": 72.72}, "shifts": [{"from": "free SnBr4's Br bonded to Sn", "eV": {"r²SCAN": -3.51, "HSE06": -3.39, "PBEsol": -3.52}, "initial-state_part_in_r²SCAN_eV": -2.31, "final-state_part_in_r²SCAN_eV": -1.2}], "in_r²SCAN": {"bader_charge_without_and_with_the_hole_e": [-0.46, 0.17], "species'_gain_of_bader_electrons_with_the_hole": 0.35, "correction_for_the_hole's_images_already_included_eV": 3.5}}, {"line": "O 1s", "atom": "O4", "which_is": "surface O bonded to H and Zn, and to Sn of the species", "atoms_like_it_with_itself": 1, "bond_lengths_ang": {"H": [1.02], "Zn": [2.04], "species Sn": [2.0]}, "hydrogen_bonds": ["donated to O, 1.60 Å from the H"], "height_over_the_clean_face's_outermost_heavy_atom_ang": 0.6, "binding_energy_eV": {"r²SCAN": 534.6, "HSE06": 534.56, "PBEsol": 534.6}, "shifts": [{"from": "the substrate's own line", "eV": {"r²SCAN": 1.33, "HSE06": 1.45, "PBEsol": 1.08}, "initial-state_part_in_r²SCAN_eV": 0.73, "final-state_part_in_r²SCAN_eV": 0.6}], "in_r²SCAN": {"bader_charge_without_and_with_the_hole_e": [-1.3, -0.83], "correction_for_the_hole's_images_already_included_eV": 3.19}}, {"line": "Zn 2p3/2", "atom": "Zn5", "which_is": "surface Zn bonded to 3 O, and to Br of the species", "atoms_like_it_with_itself": 2, "bond_lengths_ang": {"O": [1.98, 2.01, 2.06], "species Br": [2.64]}, "height_over_the_clean_face's_outermost_heavy_atom_ang": -1.1, "binding_energy_eV": {"r²SCAN": 1024.53, "HSE06": 1024.57, "PBEsol": 1024.43}, "shifts": [{"from": "the substrate's own line", "eV": {"r²SCAN": 0.46, "HSE06": 0.51, "PBEsol": 0.34}, "initial-state_part_in_r²SCAN_eV": 0.29, "final-state_part_in_r²SCAN_eV": 0.17}], "in_r²SCAN": {"bader_charge_without_and_with_the_hole_e": [1.28, 1.84], "correction_for_the_hole's_images_already_included_eV": 3.02}}, {"line": "O 1s", "atom": "O6", "which_is": "surface O bonded to Zn, and to Sn of the species", "atoms_like_it_with_itself": 1, "bond_lengths_ang": {"Zn": [1.92], "species Sn": [1.9]}, "height_over_the_clean_face's_outermost_heavy_atom_ang": 0.5, "binding_energy_eV": {"r²SCAN": 532.6, "HSE06": 532.54, "PBEsol": 532.76}, "shifts": [{"from": "the substrate's own line", "eV": {"r²SCAN": -0.67, "HSE06": -0.57, "PBEsol": -0.76}, "initial-state_part_in_r²SCAN_eV": -0.58, "final-state_part_in_r²SCAN_eV": -0.09}], "in_r²SCAN": {"bader_charge_without_and_with_the_hole_e": [-1.16, -0.74], "correction_for_the_hole's_images_already_included_eV": 3.19}}, {"line": "O 1s", "atom": "O7", "which_is": "surface O bonded to H and Zn", "atoms_like_it_with_itself": 1, "bond_lengths_ang": {"H": [0.96], "Zn": [1.97]}, "hydrogen_bonds": ["accepted from O, 1.60 Å from the H"], "height_over_the_clean_face's_outermost_heavy_atom_ang": 0.2, "binding_energy_eV": {"r²SCAN": 534.29, "HSE06": 534.2, "PBEsol": 534.37}, "shifts": [{"from": "the substrate's own line", "eV": {"r²SCAN": 1.02, "HSE06": 1.08, "PBEsol": 0.84}, "initial-state_part_in_r²SCAN_eV": -0.03, "final-state_part_in_r²SCAN_eV": 1.05}], "in_r²SCAN": {"bader_charge_without_and_with_the_hole_e": [-1.29, -0.81], "correction_for_the_hole's_images_already_included_eV": 3.1}}], "agreement_of_the_functionals": {"shifts_whose_sign_they_agree_on": 7, "shifts_whose_sign_they_disagree_on": 0, "their_mean_span": "0.18 eV, or 8% of the shifts' mean size"}, "clean_face's_top_atoms'_binding_energies_in_r²SCAN_eV": ["O bonded to H and 3 Zn, 0.0 Å deep: 534.63", "Zn bonded to 5 O, 1.1 Å deep: 1024.53", "Zn bonded to 4 O, 1.4 Å deep: 1024.38", "O bonded to 4 Zn, 1.7 Å deep: 533.29", "O bonded to 4 Zn, 2.1 Å deep: 533.06"], "structure": {"about": "In Å, with z along the outward normal. The atoms with lines are numbered, and the rest of the species and the slab's nearest atoms follow.", "cell_ang": [[11.174, 0.0, 0.0], [-5.587, 9.677, 0.0], [0.0, 0.0, 25.0]], "atoms": ["Sn1 0.00 0.00 0.00", "Br2 1.98 -1.96 -0.24", "Br3 -0.22 -0.14 2.45", "O4 -1.26 -1.27 -0.91", "Zn5 1.02 -2.69 -2.60", "O6 1.13 1.19 -0.95", "O7 -0.53 -3.72 -1.28", "Br -2.07 1.83 -0.36", "H -0.37 -4.31 -0.54", "H -0.96 -2.24 -0.87", "Zn 1.18 0.71 -2.81", "Zn -1.65 -4.11 -2.85", "O -0.71 -2.50 -3.54", "O 2.02 -4.33 -3.18", "Zn -1.73 -0.97 -2.87", "O 2.00 -1.02 -3.31", "Zn -1.75 2.15 -2.82", "O -3.53 -7.25 -3.33", "O -0.81 -5.73 -3.56", "Zn 0.97 -5.97 -2.79", "O -0.73 0.62 -3.43", "Zn 2.02 -4.23 -5.23", "Zn 3.89 -1.02 -2.78", "Zn 2.01 -1.00 -5.28", "Zn -4.59 -5.67 -2.77", "Zn 3.96 -4.29 -2.79", "O 1.13 -2.63 -5.97", "O -3.61 -0.96 -3.31", "Zn -0.78 -2.57 -5.47", "O -3.61 2.13 -3.40", "Zn -1.64 -7.36 -2.85", "H 5.42 -1.03 -0.56"]}, "run_times": ["the ground state of a slab in VASP, in PBEsol and then r²SCAN and then HSE06, with its answer to a field (117 atoms): 2,889 s on 16 vCPUs (Intel Xeon).", "a core hole of a slab in VASP, in PBEsol and then r²SCAN and then HSE06, 7 runs (117 atoms): 1,314 to 2,119 s each on 16 vCPUs (AMD EPYC, Intel Xeon)."]}